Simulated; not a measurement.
{"reaction": "ScMe3 + H2O → ScMe2(OH) + CH4", "what": "Exchange of Me in trimethylscandium with H2O, in the gas", "ligands": {"Me": "methyl", "OH": "hydroxo"}, "about": "Each species is calculated as one uncharged molecule in vacuum, in its lowest form found, whatever its form in a real solid, liquid or vapour. Molecules are chosen to fill series, and some have never been made.", "series": ["Exchange of Me in MMe3 with H2O, in the gas", "Exchange of X in ScX3 with H2O, in the gas"], "method": {"program": "The DFT code, in Gaussian basis sets, with all electrons and scalar relativity (X2C).", "structures": "Shapes, conformers and spins were searched with the learned potential OrbMol-v2. The lowest few of each spin were then relaxed in PBE0-D3(BJ), which also gave the harmonic vibrations. That used x2c-TZVPPall on C and H, and the energies' basis on other atoms.", "energies": "Single points on those structures, each with a search for lower electronic states, in x2c-TZVPPall (quadruple zeta from K on) with added diffuse functions, and with no counterpoise correction. Open shells are unrestricted, and so is a singlet where that lowers it. Each species has the spin that is lowest in ωB97M-V, which is the main method. ωB97M(2) is a double hybrid.", "CCSD(T)": "On restricted Hartree–Fock orbitals, in x2c-TZVPPall, plus MP2's change on going to x2c-QZVPPall with added diffuse functions. Hf to Hg instead have cc-pwCVTZ-PP and cc-pwCVQZ-PP, with core potentials. The valence is correlated, with any shells just under it, and the rest is frozen. It isn't extrapolated to a complete basis.", "thermal_terms": "An ideal gas at 1 bar, of rigid rotors with PBE0-D3(BJ)'s unscaled harmonic vibrations. The entropy of modes under about 100 cm⁻¹ is damped by Grimme's formula. Only one conformer counts, so entropies and free energies of floppy molecules are rough. All the methods share these terms, and the spin–orbit shift.", "charges_and_bond_orders": "Intrinsic charges and spin populations come from the DFT code's own form of intrinsic atomic orbitals, and bond orders are Wiberg–Mayer indices in similar orbitals.", "spin_orbit_coupling": "Only degenerate radicals' first-order lowering is counted, from their PBE0 orbitals, or for a free atom from the DFT code's built-in PBE atom."}, "check_against_measurements": "This reaction counts as unchecked, as the check had too few cases like it. On 30 measured exchange enthalpies (nearly all the mean, per ligand, of replacing all of a centre's halides, methyls or hydrides with HF or water), ωB97M-V is off by a mean of 5 kJ/mol (11%), and passes the marks that were set beforehand.", "check_of_the_search": "Of 139 random reactions that were searched again, with 2.5 times the effort and other random starts, 0 of 263 species and 2 of 32 saddles came out over 4 kJ/mol lower. The largest fall in a barrier was 41 kJ/mol (13%). The reaction enthalpies moved by a mean of 0.1 kJ/mol (0.04%). That leaves out 1 whose repeat hadn't ended.", "products_less_reactants": {"enthalpy_at_298_K_kJ_per_mol": {"ωB97M-V": -198.1, "PBE0-D3(BJ)": -192.0, "r²SCAN-D4": -198.9, "ωB97M(2)": -205.2, "CCSD(T)": -203.6}, "agreement": "The 5 values agree on its sign. They span 13 kJ/mol, or 7% of ωB97M-V's.", "its_parts_kJ_per_mol": {"ωB97M-V electronic energy": -202.4, "spin–orbit shift": 0.0, "PBE0-D3(BJ) zero-point energy": 6.0, "heating to 298 K": -1.7}, "PBE0-D3(BJ)_entropy_at_298_K_J_per_mol_K": -21, "ωB97M-V_Gibbs_energy_at_1_bar_kJ_per_mol": {"298 K": -192, "500 K": -188, "700 K": -183}, "D3(BJ)_dispersion's_part_of_PBE0's_value_kJ_per_mol": 2.2}, "barrier": {"path": "One step, in the reactant's spin, in which one molecule of the co-reactant binds to the centre, and passes a hydrogen to the leaving ligand's donor atom. No other mechanism was searched, and one may be faster. Any complex of the two reactants isn't calculated here. Where a Lewis acid meets a base such as NH3 or H2O, the barrier from their complex can be higher by 100 kJ/mol or more.", "search": "It's the lowest found in 16 tries with the learned potential OrbMol-v2, refined in PBE0-D3(BJ). Only the potential's own saddle, which lies close by, was followed downhill to both sides.", "check_against_measurements": "This kind of step is unchecked, as the check had no such case. A check on 9 measured activation energies (of β-hydride elimination from alkyls of B, Al and Ga, and of the decay of SiH4, Si2H6 and GeH4) missed its marks, as only 5 gave a saddle in PBE0. With ωB97M-V added for such saddles, 9 of the same cases give one, and ωB97M-V is off by a mean of 10 kJ/mol (6.3%), and most on Si2H6, whose saddle lies under its products. Its changes between like molecules are 83% off, and too few are clear for a verdict.", "notes": ["The saddle lies below the separate reactants, which first bind to each other."], "from_the_separate_reactants_to_the_saddle_without_tunnelling": {"enthalpy_at_298_K_kJ_per_mol": {"ωB97M-V": -90.4, "PBE0-D3(BJ)": -98.0, "r²SCAN-D4": -105.8, "ωB97M(2)": -94.0, "CCSD(T)": -97.8}, "agreement": "The 5 values agree on its sign. They span 15 kJ/mol, or 17% of ωB97M-V's.", "its_parts_kJ_per_mol": {"ωB97M-V electronic energy": -87.8, "spin–orbit shift": 0.0, "PBE0-D3(BJ) zero-point energy": 3.8, "heating to 298 K": -6.4}, "PBE0-D3(BJ)_entropy_at_298_K_J_per_mol_K": -156, "ωB97M-V_Gibbs_energy_at_1_bar_kJ_per_mol": {"298 K": -44, "500 K": -12, "700 K": 19}, "D3(BJ)_dispersion's_part_of_PBE0's_value_kJ_per_mol": -6.9}, "saddle_in_PBE0-D3(BJ)": {"imaginary_wavenumber_cm⁻¹": 478, "breaking": [{"bond": "O–H", "length_Å": 1.095, "order": 0.54}, {"bond": "Sc–C", "length_Å": 2.287, "order": 0.49}], "forming": [{"bond": "C–H", "length_Å": 1.643, "order": 0.27}, {"bond": "Sc–O", "length_Å": 2.108, "order": 0.42}], "moving_hydrogen's_intrinsic_charge_e": 0.34, "centre's_intrinsic_charge_e": 1.43, "atoms_Å": "Sc 0.000 0.000 0.000; C 1.879 -1.096 -0.218; H 1.801 -2.165 0.018; H 2.667 -0.681 0.424; H 2.253 -1.027 -1.248; C 0.207 2.153 -0.307; H 0.845 2.612 0.460; H -0.749 2.691 -0.291; H 0.681 2.369 -1.273; C -1.752 -0.946 -1.124; H -2.715 -1.449 -1.001; H -1.136 -1.626 -1.731; H -1.962 -0.058 -1.739; O -1.324 -0.662 1.501; H -1.726 -0.932 0.518; H -1.290 -1.440 2.061"}}, "rates": {"method": "Transition-state theory for this one path, with no tunnelling or recrossing, for a free precursor molecule in 100 Pa of the co-reactant. It's capped where the step or its reverse would outrun the collisions of hard spheres 5 Å across. Where the two bind by over about 90 kJ/mol, most of the precursor can be held as their complex, and reacts more slowly than this. It's the forward rate alone, in the high-pressure limit, so a small molecule at a reactor's pressure can be far slower, and a surface far faster. The rates aren't checked against measurements, and an error of 10 kJ/mol changes one 8-fold at 300 °C. The methods share their entropies, whose error can be tenfold too, and isn't in the spread.", "200 °C": "In every method it's at the cap that the reactants' meeting sets, 10^7.0 per s, so the energies don't limit it.", "300 °C": "In every method it's at the cap that the reactants' meeting sets, 10^7.0 per s, so the energies don't limit it.", "400 °C": "In every method it's at the cap that the reactants' meeting sets, 10^6.9 per s, so the energies don't limit it."}, "species": [{"species": "ScMe3", "name": "trimethylscandium", "formula": "C3H9Sc", "spin": "singlet", "starts_relaxed": {"by the learned potential": 16, "by DFT, until clearly higher": 1}, "in_PBE0-D3(BJ)": {"bonds_to_the_centre": [{"ligand": "Me", "count": 3, "distances_Å": {"Sc–C": 2.185}, "bond_order": 0.78, "relaxed_force_constant_N_per_m": 157, "ligand's_intrinsic_charge_e": -0.5}], "angles_degrees": {"C–Sc–C": [118]}, "centre's_charge_e": {"intrinsic": 1.49, "Bader": 1.93}, "dipole_moment_D": 1.62, "highest_filled_level_eV": -6.71, "orbital_gap_eV": 4.94, "zero_point_energy_kJ_per_mol": 261.0, "entropy_at_298_K_J_per_mol_K": 404, "strongest_harmonic_infrared_bands_[cm⁻¹,km/mol]": [[400, 91], [559, 310], [1148, 63], [3066, 67], [3084, 54]], "atoms_Å": "Sc 0.000 0.000 0.000; C 1.663 -1.226 0.710; H 1.302 -2.065 1.320; H 2.376 -0.663 1.323; H 2.235 -1.675 -0.113; C -0.073 2.093 0.621; H 0.455 2.246 1.571; H -1.098 2.460 0.754; H 0.408 2.763 -0.107; C -1.879 -1.005 -0.480; H -2.722 -0.564 0.068; H -1.855 -2.074 -0.237; H -2.137 -0.931 -1.546"}}, {"species": "H2O", "name": "water", "formula": "H2O", "smiles": "O", "spin": "singlet"}, {"species": "ScMe2(OH)", "name": "hydroxodimethylscandium", "formula": "C2H7OSc", "spin": "singlet", "starts_relaxed": {"by the learned potential": 24, "by DFT, until clearly higher": 1}, "in_PBE0-D3(BJ)": {"bonds_to_the_centre": [{"ligand": "Me", "count": 2, "distances_Å": {"Sc–C": 2.196}, "bond_order": 0.74, "relaxed_force_constant_N_per_m": 153, "ligand's_intrinsic_charge_e": -0.52}, {"ligand": "OH", "count": 1, "distances_Å": {"Sc–O": 1.859}, "bond_order": 0.96, "relaxed_force_constant_N_per_m": 360, "ligand's_intrinsic_charge_e": -0.46}], "angles_degrees": {"C–Sc–C": [116], "C–Sc–O": [122]}, "centre's_charge_e": {"intrinsic": 1.51, "Bader": 2.02}, "dipole_moment_D": 1.51, "highest_filled_level_eV": -6.57, "orbital_gap_eV": 4.9, "zero_point_energy_kJ_per_mol": 206.2, "entropy_at_298_K_J_per_mol_K": 386, "strongest_harmonic_infrared_bands_[cm⁻¹,km/mol]": [[399, 211], [541, 143], [736, 282], [1153, 48], [4018, 188]], "atoms_Å": "Sc 0.000 0.000 0.000; C -0.419 -1.961 0.895; H 0.195 -2.737 0.417; H -1.458 -2.297 0.824; H -0.143 -1.976 1.958; C 1.923 0.921 0.522; H 2.144 0.785 1.589; H 2.011 1.991 0.306; H 2.741 0.425 -0.019; O -1.159 0.782 -1.225; H -1.744 1.183 -1.858"}}, {"species": "CH4", "name": "methane", "formula": "CH4", "smiles": "C", "spin": "singlet"}], "run_times": ["search over shapes, conformers and spins, with the learned potential OrbMol-v2, 4 runs (3 to 13 atoms): 13 to 40 s each on 4 vCPUs (AMD EPYC).", "PBE0-D3(BJ) relaxations and vibrations, in the DFT code, 4 runs (3 to 13 atoms): 7 to 130 s each on 4 vCPUs (AMD EPYC).", "single points in four functionals, with PBE0's charges and bond orders, in the DFT code, 4 runs (3 to 13 atoms): 13 to 154 s each on 4 vCPUs (AMD EPYC).", "CCSD(T) in a triple-zeta basis, and MP2 in a quadruple-zeta one, in the DFT code, 3 runs (11 to 16 atoms): 33 to 101 s each on 16 vCPUs (AMD EPYC).", "CCSD(T) in a triple-zeta basis, and MP2 in a quadruple-zeta one, in the DFT code, 2 runs (3 to 5 atoms): 3 to 5 s each on 4 vCPUs (AMD EPYC).", "search for the saddle point, with the learned potential OrbMol-v2 (16 atoms): 268 s on 4 vCPUs (AMD EPYC).", "PBE0-D3(BJ) saddle search and vibrations, in the DFT code (16 atoms): 85 s on 8 vCPUs (AMD EPYC).", "single points in four functionals, with PBE0's charges and bond orders, in the DFT code (16 atoms): 79 s on 8 vCPUs (AMD EPYC)."]}